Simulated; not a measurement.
{"formula": "CsC2N5", "space_group": "C2/c", "property": "dielectric response", "method": {"name": "r²SCAN perturbation theory, at 0 K", "program": "dft", "known_error": "In our tests against measurements, in r²SCAN, electronic permittivities of main-group and closed-shell compounds were typically 4% too high (65 crystals), and static ones under 20 were 4% off (85, mostly measured at room temperature)."}, "notes": ["The indices and the reflectance, at normal incidence, hold well below the gap and above the vibrations, and the polarisability is by Clausius and Mossotti's relation. A single permittivity is a mean over directions, and the single index and the reflectance follow from the mean electronic permittivity. The principal indices are listed lowest first, and the birefringence is their spread.", "Tensors have x along a and y in the plane of a and b, and a Born tensor is that of the atom at its site's listed position, with a row for each direction of the field. An element's sites are numbered in the structure's order.", "The listed frequencies are harmonic, at Γ and transverse, with each degenerate set given once. Stability away from Γ wasn't calculated.", "The remaining notes are on the crystal's structure and ground state.", "The gap in r²SCAN is typically 20 to 30% too narrow, by our tests."], "structure": {"cell": {"a": 8.424, "b": 11.095, "c": 6.908, "beta": 120.76}, "sites": [["Cs", "4e", 0, 0.1122, 0.25], ["C", "4e", 0, 0.5779, 0.25], ["C", "4e", 0, 0.7052, 0.25], ["N", "4e", 0, 0.8095, 0.25], ["N", "8f", 0.0871, 0.3981, 0.2758], ["N", "8f", 0.147, 0.4894, 0.7937]], "relaxed_in": "r²SCAN", "starting_structure": "a measured one from the Crystallography Open Database"}, "values": {"static_permittivity": 4.59, "electronic_permittivity": 2.5, "ionic_permittivity": 2.09, "refractive_index": 1.58, "principal_refractive_indices": [1.433, 1.546, 1.745], "birefringence": 0.312, "reflectance_below_the_gap": 0.051, "electronic_polarisability_Å3_per_formula_unit": 11.0, "static_permittivity_tensor": [[4.45, 0, -0.34], [0, 4.9, 0], [-0.34, 0, 4.41]], "electronic_permittivity_tensor": [[2.37, 0, 0.08], [0, 3.05, 0], [0.08, 0, 2.08]], "born_charges_e": [{"site": "Cs", "mean": 1.41, "tensor": [[1.4, 0, 0.16], [0, 1.54, 0], [0.1, 0, 1.27]]}, {"site": "C1", "mean": 0.2, "tensor": [[0.46, 0, 0.01], [0, -0.15, 0], [0.02, 0, 0.28]]}, {"site": "C2", "mean": 0.53, "tensor": [[0.11, 0, -0.04], [0, 1.2, 0], [-0.03, 0, 0.26]]}, {"site": "N1", "mean": -0.71, "tensor": [[-0.46, 0, 0.05], [0, -1.13, 0], [0.06, 0, -0.54]]}, {"site": "N2", "mean": -0.35, "tensor": [[-0.18, 0.32, -0.03], [0.12, -0.54, 0.02], [0.01, 0.04, -0.33]]}, {"site": "N3", "mean": -0.36, "tensor": [[-0.58, 0.36, -0.06], [0.24, -0.19, 0.02], [-0.09, 0.04, -0.31]]}], "infrared_active_frequencies_cm-1": [62, 78, 81, 91, 107, 137, 201, 210, 529, 571, 610, 748, 752, 1056, 1059, 1082, 1164, 1209, 1371, 1427, 2296], "permittivity_that_each_adds": [0.77, 0.06, 0.22, 0.6, 0.31, 0.0, 0.03, 0.07, 0.0, 0.0, 0.0, 0.0, 0.0, 0.0, 0.0, 0.0, 0.0, 0.0, 0.0, 0.0, 0.0], "other_optical_frequencies_cm-1": [44, 52, 57, 66, 68, 91, 97, 99, 113, 202, 212, 528, 572, 611, 749, 756, 1061, 1062, 1084, 1163, 1208, 1369, 1429, 2296], "highest_polar_longitudinal_frequency_cm-1": 2301}, "ground_state": {"method": "r²SCAN", "program": "dft", "energy_above_hull_meV_per_atom": 246, "magnetic_order": "none"}, "notes_on_the_results": {"notes": ["Of the 2.09 that the ions add to the mean permittivity, 0.77 comes from the vibration at 62 cm⁻¹ (kinetic energy 42% N, 39% Cs and 19% C), 0.60 from that at 91 cm⁻¹ (44% N, 41% Cs and 15% C) and 0.31 from that at 107 cm⁻¹ (77% N and 20% Cs). The polar vibrations' mean frequency, weighted by what each adds and taken over inverse squares, is 78 cm⁻¹.", "The lowest optical vibration's kinetic energy is 79% Cs and 15% N, and the highest one's 63% C and 37% N.", "The structure's symmetry forbids piezoelectricity."]}, "run_times": {"this_property": ["r²SCAN DFPT Γ-point phonons, permittivity and Born charges with their ground state (16 atoms, 36 k-points, further k-points of its own for the field's response): 25 s on 16 vCPUs (AMD EPYC)."]}}